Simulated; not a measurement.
{"formula": "Al2Se3", "space_group": "Cc", "property": "point defect", "of": {"defect": "Br on Se's site", "site": ["Se", "4a", 0.1352, 0.4152, 0.3644]}, "method": {"name": "r²SCAN+rVV10 supercell at one k-point, searched from several starting structures in PBEsol, corrected for its size, and set against HSE06's band edges", "program": "VASP 6.6.1, with our DFT code for the band edges and the permittivity, and pydefect 0.10.1 for the correction"}, "notes": ["Charges from +1 to −1 were calculated, in a supercell of 50 atoms whose images lie 10.8 Å apart. There, at one mean-value k-point, away from Γ, VASP relaxed 14 defect structures with PBEsol, and then, with r²SCAN+rVV10, the best at each charge that the defect held. A relaxation stops, often at its first step in the second functional, once it is predicted to gain under 4 meV more in the first or 8 meV in the second, and that gain is counted. One that runs out of steps may have up to 50 meV left. The size correction (after Kumagai and Oba) uses a static permittivity of 7.6 to 8.9 by axis. Of three sites it is on the one that is lowest at a charge of +1, by 0.68 and 0.72 eV in PBEsol. Its other charges were started only there, and on another site its levels may differ.", "The remaining notes are on the crystal's structure and ground state.", "A crystal with this formula and space group has been made, but this one began from another, predicted structure, and needn't have the same arrangement of atoms.", "The gap in r²SCAN+rVV10 is typically 20 to 30% too narrow, by our tests."], "caution": "Some of these results are doubtful; see the notes after them.", "structure": {"cell": {"a": 6.68, "b": 11.725, "c": 6.656, "beta": 108.64}, "sites": [["Al", "4a", 0, 0.0847, 0], ["Al", "4a", 0.0314, 0.2525, 0.5026], ["Se", "4a", 0.1352, 0.4152, 0.3644], ["Se", "4a", 0.1457, 0.2542, 0.8877], ["Se", "4a", 0.1586, 0.0792, 0.3837]], "relaxed_in": "r²SCAN+rVV10", "starting_structure": "a calculated one from the Alexandria database"}, "values": {"host_band_gap_eV": 2.97, "stable_charges": [1, -1], "transition_levels": [{"charges": "+1/-1", "above_valence_band_eV": 2.28, "below_conduction_band_eV": 0.69}], "formation_energy_with_fermi_level_at_valence_band_top_eV": {"+1": -1.1, "0": 1.34, "-1": 3.45}, "formation_energy_with_fermi_level_in_mid_gap_eV": 0.39, "growth_for_these_energies": {"favours_the_defect": "most", "chemical_potentials_from_elements_at_0_K_eV": {"Br": -1.74, "Se": -1.65}, "in_equilibrium_with": ["elemental Al", "solid AlSeBr from our own calculations"]}, "capture_of_a_carrier": {"charge_before": -1, "captures": "hole", "zero_phonon_line_eV": 2.12, "relaxation_energy_eV": 0.79, "mean_phonon_energy_meV": 35, "huang_rhys_factor": 22.9, "classical_barrier_to_nonradiative_capture_eV": 0.55, "emission_peak_if_radiative_eV": 1.32, "emission_width_at_300_K_eV": 0.51}}, "ground_state": {"method": "r²SCAN+rVV10", "program": "our DFT code", "energy_above_hull_meV_per_atom": 5, "magnetic_order": "none"}, "notes_on_the_results": {"notes": ["Aligned by the mean electrostatic potential, HSE06's valence-band top lies 0.35 eV below r²SCAN+rVV10's, and its conduction-band bottom 0.14 eV above r²SCAN+rVV10's, whose gap is 2.48 eV with the supercell's settings. Unless it is said below, a deep level stays put while those edges move, so its depth changes by that edge's shift.", "The level (+1/−1) takes more than one electron at once (negative U), and there the charge 0 lies 0.16 eV higher.", "At a charge of +1, it has 2 Al at 2.43 Å, where Se had 2 Al at 2.31 Å. At a charge of −1, it has 1 Al at 2.28 Å, where Se had 2 Al at 2.31 Å (of which 1 Al is now 3.54 Å away), and one Al atom has moved 1.2 Å away from the defect's site.", "At a charge of −1 the defect can capture a hole from the valence-band top, which frees 2.12 eV. The atoms then move, by 4.6 amu^½ Å in mass-weighted distance, and give 0.79 eV to phonons, so the emission peaks at 1.32 eV. Of that relaxation, 0.06 eV is the correction for the cell's size, mostly for the ions' polarisation beyond it. The motion and its forces are only those within the cell. By the forces that set off that motion, the phonons' mean energy is 35 meV, and so the Huang–Rhys factor is 23. That makes the band 0.39 eV wide at half its height in the cold, and 0.51 eV at 300 K. The two states' parabolas cross 0.55 eV up, which is the classical barrier to capture without light. Any error in HSE06's gap passes into these energies. This capture is at the level (0/−1), 2.12 eV above the valence-band top and 0.85 eV below the conduction-band bottom. That isn't among the levels above, since the state at a charge of 0 misses being stable by 0.16 eV where it comes nearest. In that state, with one unpaired electron and 37% of the atoms' spin on one Al, it has 1 Al at 2.29 Å, where Se had 2 Al at 2.31 Å (of which 1 Al is now 3.47 Å away), and one Al atom has moved 1.2 Å away from the defect's site. Stiff modes rule the phonons' mean energy, so the Huang–Rhys factor is a lower bound. In our tests in GaN, this method's emission peaks were 0.15 to 0.9 eV too low.", "Br₂ is taken as no richer than at 1000 K and 1 bar, and all else is at 0 K. With the Fermi level less than 1.10 eV above the valence-band top its energy is below zero, so it would form until it had pushed the Fermi level back.", "Only the nearest neighbours are listed, so longer bonds may be left out. HSE06 often makes so wide a gap too narrow, by a few tenths of an eV or, in the widest, by over 2 eV, so levels may lie further from one edge or both than is given, and one just inside the true gap may be missed. The edges' error also passes into the formation energies of charged states, and of those with a shallow or localised carrier.", "The remaining notes are on the crystal's structure and ground state.", "The crystal lies 5 meV per atom above another structure of this formula, one built by analogy with a form of GaCrSe₃, in space group Pnma."], "on_the_method": {"known_error": "Twenty donors' levels were 0.15 eV from measured ones on average, but the seven deeper than 0.1 eV were 0.4 off and the worst 1.4; formation energies were 0.5 eV off for Schottky and Frenkel pairs, nearly all in halides, and a like calculation of neutral oxygen vacancies was 0.8 eV off."}}, "run_times": {"this_property": ["Our DFT code, r²SCAN single point, 2 runs (10 atoms): 12 s (36 k-points) and 28 s (180 k-points) on 4 vCPUs (AMD EPYC).", "Our DFT code, r²SCAN single point with band energies (10 atoms, 36 k-points, bands at 97 k-points): 10 s on 16 vCPUs (AMD EPYC).", "Our DFT code, r²SCAN single point with band energies, 2 runs (10 atoms): 12 s (36 k-points, bands at 11 k-points) and 21 s (80 k-points, bands at 4 k-points) on 4 vCPUs.", "Our DFT code, HSE06 single point (10 atoms, 36 k-points): 47 s on 16 vCPUs (Intel Xeon).", "Our DFT code, r²SCAN DFPT Γ-point phonons, permittivity and Born charges with their ground state (10 atoms, 4×4×4 k-mesh, further k-points of its own for the field's response): 72 s on 16 vCPUs (Intel Xeon).", "pydefect, finite-size charge corrections, 17 runs: 2 to 3 s each on 4 vCPUs (AMD EPYC), summing to 42 s.", "Its runs, timed or not, include those on the perfect crystal, and any on an element, but not those behind its hull of competing phases."]}}